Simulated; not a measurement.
{"fragment": "PH2", "formula": "PH2", "face": "RuAl(100)", "about": "Part of a network of reactions for the thermal atomic layer deposition of RuAl on itself. The slab was cut from the crystal at rev-vdW-DF2's lattice (a = 2.993 Å), and is 8.8 Å thick, with its lowest 57% of atoms held and Al outermost. In rev-vdW-DF2 it had the lowest surface energy of 8 endings of 5 low-index faces that aren't polar, each in its smallest cell, at chemical potentials midway between those of the film's equilibria with its two neighbouring solids. In rev-vdW-DF2's tests of this slab with Cl, CO and an adatom, a finer k-mesh than the energies' moved an energy of adsorption by up to 0.02 eV (0.9%), a wider cell (where the site was the same) by 0.02 eV (0.9%), and more held layers by 0.02 eV (1.2%), where the percentages are of those energies' mean size.", "method": "Plane-wave PAW DFT. rev-vdW-DF2 made the structures and vibrations, from starts that learned potentials proposed, and r²SCAN+rVV10, optB88-vdW and RPBE are single points on those structures. optB88-vdW is close kin to rev-vdW-DF2, so their agreement shows little, and RPBE has no dispersion, so it binds large fragments too weakly. A star marks what is adsorbed. Each fragment is alone in its cell on a clean face, where a film that grows is crowded and rough. Energies are electronic, with no zero-point energy unless they say so. The slab is Al48Ru36, with its lowest 48 atoms held, in a cell of 1.07 nm² by 25 Å, with a dipole correction. Its k-mesh is 2×2 shifted for structures and 3×3 for energies, which are extrapolated from a Gaussian smearing of 0.2 eV. Each energy had a search for lower electronic states. rev-vdW-DF2's also tested for a magnet, and the other methods have spin only where it found one. Free molecules and solids were relaxed in rev-vdW-DF2 too, in cells and meshes of their own, and each method has one cutoff for them and the slab. Atoms count as bonded within 1.22 times the sum of their covalent radii plus 0.1 Å, and hollows of different stacking aren't told apart. Wavenumbers are with the slab held still, so by the reduced mass the stretch of a bond to one of its atoms is too low, by up to about half where that atom is much the lighter.", "search": "The learned potential PET-MAD relaxed 32 starts, which were made by docking it at random sites. It then tried 16 changes to the lowest. Another learned potential relaxed 96 more starts. DFT relaxed 2 of the proposed structures.", "known_errors": ["Against 9 binding energies of H, O and small molecules on Ru, Rh and Ir, derived from measurements, the mean absolute error was 0.33 eV (29% of the mean size) in rev-vdW-DF2, 0.49 (43%) in r²SCAN+rVV10, 0.33 (29%) in optB88-vdW and 0.29 (25%) in RPBE. In rev-vdW-DF2, all of them were too strong. RPBE's error is mostly that of NH₃ and two alkanes, which it binds too weakly or not at all. In rev-vdW-DF2, 7 differences between them of over 0.2 eV (0.61 on average) were 25% off, and 100% had the right sign. So rev-vdW-DF2 missed our pass mark (0.2 eV and 25%, with differences under 50% off and 85% right in sign). Trends between faces are barely tested. No measured case had a halogen, a precursor or a large ligand, or was on Mo or a compound.", "A random 75 early fragments were searched again, about three times as hard and from another seed. In rev-vdW-DF2 that found a state over 0.1 eV lower (3% of a mean formation energy) in 6 of them, by at most 0.8 eV. The larger ones among them had had about 50 to 65 starts on PET-MAD, where later ones have 112."], "formation_energy_eV": {"reaction": "PH3(g) → PH2* + 0.5 H2(g)", "rev-vdW-DF2": -1.02, "r²SCAN+rVV10": -0.99, "optB88-vdW": -1.05, "RPBE": -0.72, "range": "0.33 eV, 35% of their mean size (0.06 eV without RPBE)", "signs": "agree"}, "in_rev-vdW-DF2": {"bonded": "P to 2 Al", "bonds_to_the_slab_Å": {"P1–Al(s)": [2.47, 2.47]}, "own_bonds_Å": {"P1–H2": 1.43, "P1–H3": 1.43}, "bader_charge_e": -0.87, "bader_charges_e": {"P1": 0.06, "H2": -0.46, "H3": -0.46}, "work_function_eV": {"clean": 3.36, "with_it": 3.53}, "largest_move_of_a_slab_atom_Å": 0.15, "wavenumbers_cm-1": "87 155 234 355 496 541 1020 2245 2270", "structure_Å": "P1 0.00 0.00 2.13; H2 0.61 0.91 3.06; H3 -0.60 -0.90 3.08; Al(s) -1.22 0.81 0.15; Al(s) 1.21 -0.82 0.15"}, "run_times": ["a search for a fragment's poses with the learned potential PET-MAD (87 atoms): 77 s on 16 vCPUs (AMD EPYC).", "relaxations with a learned potential, and not DFT (87 atoms): 12 s on one shared H100.", "rev-vdW-DF2 relaxation of a slab, 3 runs (84 to 87 atoms): 28 to 188 s each on 16 vCPUs (AMD EPYC).", "rev-vdW-DF2 single point on a slab, with a search for lower electronic states, 3 runs (84 to 87 atoms): 19 to 301 s each on 16 vCPUs (AMD EPYC, Intel Xeon).", "r²SCAN+rVV10 single point on a slab, with a search for lower electronic states, 2 runs (84 to 87 atoms): 89 to 285 s each on 16 vCPUs (AMD EPYC, Intel Xeon).", "optB88-vdW single point on a slab, with a search for lower electronic states, 2 runs (84 to 87 atoms): 42 to 44 s each on 16 vCPUs (AMD EPYC, Intel Xeon).", "RPBE single point on a slab, with a search for lower electronic states, 2 runs (84 to 87 atoms): 21 to 41 s each on 16 vCPUs (AMD EPYC, Intel Xeon).", "rev-vdW-DF2 force constants of an adsorbate by finite differences in the DFT code (87 atoms): 1,033 s on 16 vCPUs (Intel Xeon)."]}